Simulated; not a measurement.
{"series": "Guests put into the same voids of amorphous Ni₆₀Nb₄₀, in which only the guest changes", "guest": "Ge", "host": "amorphous Ni₆₀Nb₄₀", "what": "One extra Ge atom, put in turn into each cell's roomiest void and the roomiest that lies 4.5 Å or more from that, and the lowest way that was found out of the place in which it comes to rest. That can be the site of a host atom, which it has pushed away. These are single hops, often uphill or with neighbours moving too, and not a path across the film.", "method": "Plane-wave PAW DFT in our DFT code, in neutral cells at the host's own lattice, with a Gaussian smearing of 0.1 eV and no vibrational terms. r²SCAN relaxed the atoms to about 0.025 eV/Å, and ran climbing-image elastic bands to 0.06, at the one k-point (¼, ¼, ¼) and without the program's default test that a top has only one unstable direction. Its energies are single points with a search for lower electronic states, on a shifted 2×2×2 mesh, with a smooth cutoff centred on 510 eV, and are extrapolated to no smearing. PBEsol and RPBE have the same structures, scaled to the host's volume in that functional, with no relaxation or search of their own, so a very low barrier can come out negative. They start from r²SCAN's state, or for a foreign guest from V to Ni afresh, with a moment on it.", "search": "The learned potential PET-MAD-S 1.6 let the guest fall, up to six times, to any lower state that it found within 2 Å or behind a barrier under 0.3 eV. It then pulled it in up to 16 directions until it rested in a well 2 Å or more away, and relaxed up to six of those paths. r²SCAN ran up to four of the lowest. From r²SCAN's start, another learned potential then made bands to up to 32 points around the guest, and r²SCAN ran up to three of the lowest. Where r²SCAN met a lower start, both searches proposed again from there, for up to six rounds in all. r²SCAN's lowest band from the last start that moves the guest 1.8 Å or more is given, with any that ends in a well preferred.", "definitions": "The solution energy is the cell's with the guest, less the host's and that of an atom of the guest's element. Where the host relaxed to a lower state once the guest was taken out, that state is the reference (host_settled_by_eV). The barrier is the path's top over its start, and the top over the element is the sum of those two. Any settling of the glass along the path counts in its top and end. An element's reference is its crystal, relaxed in each functional: diamond-type Ge. A rate is (kT/h) exp(−barrier/kT), with that prefactor assumed, for a guest that is already at the start. It ignores the hop back, and so is no rate of diffusion. Neighbours lie within 0.45 Å of the sum of the two covalent radii. Charges and volumes are Bader's, and are null where the program warned of unstable basins at or beside the guest, and for Be, whose charges proved erratic. Moments are Hirshfeld's, and in a host that is otherwise no magnet a small one on the cell alone may be an artefact. atoms_near lists those within 3.6 Å of the guest, by their x, y and z from it in Å. band is at the one k-point, and gives each image's distance of the guest from its start in Å, and its energy in eV. Of the other bands, an unfinished one was usually stopped as too high, so its top is no saddle, and one to no well ends under 0.05 eV below its top. band's_warnings are the program's own codes. estimated_change_at_a_relaxed_volume_eV comes from the pressures and the bulk modulus, and isn't included in any value.", "lab_check": "This missed its check. In 16 scored cases in glasses of metals alone, the main method's mean barrier was on average 48% from the measured activation energy of diffusion (Hahn et al., 1987; Dörner and Mehrer, 1991; Sharma et al., 1994; Faupel et al., 2003; Rigoni et al., 2024), and too low in all, where our mark was 20%. So these single hops' barriers and rates shouldn't be taken for those of long-range diffusion. Changes between guests in one glass were off by a mean of 0.18 eV, or 65% of their measured size, and 8 of the 8 over 0.3 eV had the right sign. Ag's mean barrier in CuZr was 32% over a doubtful measurement that we had set aside beforehand. No solution energy was checked.", "known_errors": "Sites differ, so in nitrides and carbides a case's mean solution energy has a standard error of about 0.24 eV (34% of its typical size), and its mean barrier one of 0.23 eV (18%). In other hosts those are 0.16 eV (26%) and 0.18 eV (16%). A missed path leaves a barrier too high, and a missed site leaves a solution energy too high and usually its barrier too low. A settling of the glass that no run exposed counts as binding, and leaves a solution energy too low. The later rounds of the search lowered the first round's top by over 0.1 eV in 161 of 791 voids. In 5% of hops the motion across the top is chiefly the host's, so the barrier of the guest's own step may differ. In 15 cases, a search twice as hard from another seed moved 90 solution energies by a mean of 0.24 eV (31% of their mean size): 22 down and 14 up by over 0.1 eV, and at worst by 2.0. It moved 88 barriers by a mean of 0.29 eV (22% of their mean size): 22 down and 24 up by over 0.1 eV, and at worst by 2.5. It moved those 15 cases' mean barriers by a mean of 0.16 eV (12% of their mean size). Going from the one k-point to the mesh moved 1309 barriers of voids and vacancies by a mean of 0.05 eV (5% of their mean size), and a 3×3×3 mesh then moved 16 voids' barriers by a mean of 0.02 eV (1% of their mean size). VASP's r²SCAN, on the same structures, differed from 23 barriers by a mean of 0.005 eV (0.5% of their mean size). The test of a top's order left 13 voids' barriers unchanged, 12 of them in metallic glasses. Three more, in trial cells of nitrides, gave no comparison, as the repeat found a lower start. No larger cell was tried.", "the_host": {"cells": "3 periodic cells with no surface, chosen from four or five for a low energy and no strong Bragg peak, though so small a cell can be partly ordered or demixed. Learned potentials quenched them from the melt (NEP89, under 1 GPa, at about 1, 2 and 6 K/ps). The learned PET-MAD-S 1.6 annealed each briefly and kept whichever of 580 or more local disturbances, swaps of unlike atoms among them, lowered it, and r²SCAN relaxed it to about zero stress. Such a glass can still settle further, and a deposited film can be more porous, less pure or crystalline.", "atoms_in_a_cell": {"Nb": 40, "Ni": 60}, "in_r²SCAN_without_spin": {"density_g_cm3": 8.9, "one_cell's_rough_bulk_modulus_GPa": 210, "states_at_the_Fermi_level_per_eV_and_atom": 0.9, "mean_Bader_charges_e": {"Nb": 0.94, "Ni": -0.62}}}, "over_the_voids": {"solution_energy_eV": {"count": 6, "mean": {"PBEsol": -0.39, "RPBE": -0.21}, "r²SCAN's_range": [-1.32], "r²SCAN's_standard_error": 0.35, "methods'_agreement_beyond_0.05_eV": {"on_each_member's_sign": {"agree": 5, "disagree": 1}, "on_each_pair's_order": {"agree": 15, "disagree": 0}}}, "barrier_eV": {"count": 6, "mean": {"r²SCAN": 1.29, "PBEsol": 1.29, "RPBE": 1.16}, "r²SCAN's_range": [1.73], "r²SCAN's_standard_error": 0.18, "methods'_agreement_beyond_0.05_eV": {"on_each_member's_sign": {"agree": 6, "disagree": 0}, "on_each_pair's_order": {"agree": 15, "disagree": 0}}}, "top_over_the_element_eV": {"count": 6, "mean": {"r²SCAN": 1.0, "PBEsol": 0.9, "RPBE": 0.94}, "r²SCAN's_range": [0.31, 1.57], "r²SCAN's_standard_error": 0.25, "methods'_agreement_beyond_0.05_eV": {"on_each_member's_sign": {"agree": 6, "disagree": 0}, "on_each_pair's_order": {"agree": 11, "disagree": 0, "too_close_to_tell": 4}}}}, "voids": [{"cell": 1, "barrier_eV": {"PBEsol": 0.5, "RPBE": 0.49}, "end_over_start_eV": {"PBEsol": -0.77, "RPBE": -0.71}, "log10_of_the_hop's_rate_per_s": {"100 °C": {"r²SCAN": 5.3, "PBEsol": 6.2, "RPBE": 6.2, "spread": 0.9}, "400 °C": {"r²SCAN": 8.9, "PBEsol": 9.4, "RPBE": 9.5, "spread": 0.6}}, "in_r²SCAN": {"start's_distance_from_the_void_Å": 1.2, "at_the_start": {"neighbours": {"Nb": {"count": 8, "shortest_Å": 2.61, "mean_Å": 2.89}, "Ni": {"count": 4, "shortest_Å": 2.31, "mean_Å": 2.4}}, "charge_e": -0.64, "volume_Å³": 15.6, "moment_μB": 0.0, "atoms_near": "Ni 1.68 -0.87 1.33; Ni 1.27 0.44 -1.92; Ni 0.62 -2.23 -0.82; Ni -1.19 -0.37 2.15; Nb -2.25 -1.27 -0.37; Nb -1.68 1.81 0.88; Nb 1.50 2.23 -0.21; Nb -0.76 -0.88 -2.62; Nb -0.91 2.07 -1.94; Nb 0.85 1.05 2.68; Nb -0.28 -2.66 1.58; Nb 3.00 -1.11 -0.60; Ni -3.06 1.04 -1.51; Ni 3.42 0.80 0.72"}, "host_atoms_displaced_over_1_Å_at_the_start": {"Ni": 1}, "rise_in_the_cell's_pressure_on_insertion_GPa": 2.73, "estimated_change_at_a_relaxed_volume_eV": {"solution_energy": -0.15, "barrier": -0.02}, "at_the_top": {"neighbours": {"Nb": {"count": 5, "shortest_Å": 2.5, "mean_Å": 2.74}, "Ni": {"count": 4, "shortest_Å": 2.18, "mean_Å": 2.36}}, "charge_e": -0.51, "volume_Å³": 15.5, "moment_μB": 0.0, "atoms_near": "Ni 1.89 0.28 1.07; Ni 1.50 -1.71 -0.76; Ni 1.82 0.85 -1.36; Ni -0.33 0.20 2.39; Nb -2.47 -0.36 0.14; Nb -0.19 -0.47 -2.49; Nb -0.63 2.35 1.00; Nb 0.73 -2.09 1.76; Ni -2.35 1.70 -1.38; Nb -0.13 2.68 -1.79"}, "moving_most_across_the_top": "the guest", "at_the_end": {"neighbours": {"Nb": {"count": 6, "shortest_Å": 2.51, "mean_Å": 2.59}, "Ni": {"count": 3, "shortest_Å": 2.33, "mean_Å": 2.44}}, "charge_e": -0.94, "volume_Å³": 15.8, "moment_μB": 0.0}, "jump_Å": 2.88, "neighbours_left_behind": 7, "other_atoms_that_moved_over_1_Å": ["Ni 2.2", "Nb 1.2"], "band": [[0.0, 0.0], [0.1, -0.01], [0.2, 0.11], [0.5, 0.36], [0.7, 0.43], [1.1, 0.5], [1.6, 0.25], [2.2, -0.29], [2.7, -0.47], [2.8, -0.67], [2.9, -0.82]], "band's_warnings": ["neb_end_point"], "other_bands'_tops_eV": ["0.50", "0.86", "0.89", "1.10", "0.86 (unfinished)"], "moved_with_spin": false, "rise_in_the_cell's_pressure_from_start_to_top_GPa": 0.16}}, {"cell": 1, "solution_energy_eV": {"r²SCAN": -1.32, "PBEsol": -1.38, "RPBE": -1.03}, "barrier_eV": {"r²SCAN": 1.73, "PBEsol": 1.77, "RPBE": 1.6}, "top_over_the_element_eV": {"r²SCAN": 0.41, "PBEsol": 0.39, "RPBE": 0.56}, "end_over_start_eV": {"r²SCAN": 1.29, "PBEsol": 1.25, "RPBE": 1.03}, "log10_of_the_hop's_rate_per_s": {"100 °C": {"r²SCAN": -10.5, "PBEsol": -11.1, "RPBE": -8.7, "spread": 2.4}, "400 °C": {"r²SCAN": 0.2, "PBEsol": -0.1, "RPBE": 1.2, "spread": 1.3}}, "in_r²SCAN": {"start's_distance_from_the_void_Å": 0.4, "at_the_start": {"neighbours": {"Nb": {"count": 4, "shortest_Å": 2.76, "mean_Å": 2.82}, "Ni": {"count": 6, "shortest_Å": 2.22, "mean_Å": 2.33}}, "charge_e": -0.23, "volume_Å³": 13.6, "moment_μB": 0.0, "atoms_near": "Ni 0.01 -2.11 0.69; Ni -1.37 0.97 1.52; Ni 1.56 0.78 -1.44; Ni -0.95 0.40 -2.09; Ni 1.20 1.64 1.19; Ni 0.41 -1.74 -1.82; Nb -2.42 -1.23 -0.50; Nb -0.19 2.68 -0.72; Nb 2.50 -1.34 -0.13; Nb 1.21 -0.71 2.56; Nb -2.77 1.87 -0.59; Nb -1.95 -1.45 2.48"}, "host_atoms_displaced_over_1_Å_at_the_start": {}, "rise_in_the_cell's_pressure_on_insertion_GPa": 2.06, "estimated_change_at_a_relaxed_volume_eV": {"solution_energy": -0.08, "barrier": -0.07}, "at_the_top": {"neighbours": {"Nb": {"count": 4, "shortest_Å": 2.71, "mean_Å": 2.95}, "Ni": {"count": 7, "shortest_Å": 2.22, "mean_Å": 2.44}}, "charge_e": -0.12, "volume_Å³": 14.3, "moment_μB": 0.0, "atoms_near": "Ni 1.23 0.55 -1.77; Ni -0.30 -2.19 0.46; Ni -0.37 -0.10 2.26; Ni -2.05 0.78 0.82; Ni -1.26 0.23 -2.10; Ni 2.46 0.66 0.81; Nb -0.54 2.47 -0.98; Nb 2.22 -1.63 -0.55; Ni 0.08 -1.90 -2.07; Nb 1.61 -1.23 2.34; Nb -2.79 -1.30 -0.83; Nb -2.38 -1.63 2.11"}, "moving_most_across_the_top": "the guest", "at_the_end": {"neighbours": {"Nb": {"count": 5, "shortest_Å": 2.73, "mean_Å": 2.85}, "Ni": {"count": 6, "shortest_Å": 2.35, "mean_Å": 2.51}}, "charge_e": -0.36, "volume_Å³": 15.4, "moment_μB": 0.0}, "jump_Å": 2.2, "neighbours_left_behind": 5, "other_atoms_that_moved_over_1_Å": ["Ni 2.4", "Ni 1.0"], "band": [[0.0, 0.0], [0.2, 0.14], [0.2, 0.54], [0.2, 1.38], [0.3, 1.67], [0.6, 1.75], [0.9, 1.7], [1.6, 1.34], [2.1, 1.23], [2.2, 1.21]], "other_bands'_tops_eV": ["1.94", "1.94", "2.06", "2.06 (unfinished)", "2.50 (unfinished)"], "moved_with_spin": false, "rise_in_the_cell's_pressure_from_start_to_top_GPa": 0.73}}, {"cell": 2, "took_the_site_of_a_host_atom": "Nb", "solution_energy_eV": {"r²SCAN": 0.06, "PBEsol": -0.09, "RPBE": 0.01}, "barrier_eV": {"r²SCAN": 1.51, "PBEsol": 1.49, "RPBE": 1.32}, "top_over_the_element_eV": {"r²SCAN": 1.57, "PBEsol": 1.39, "RPBE": 1.33}, "end_over_start_eV": {"r²SCAN": 0.48, "PBEsol": 0.49, "RPBE": 0.48}, "log10_of_the_hop's_rate_per_s": {"100 °C": {"r²SCAN": -7.5, "PBEsol": -7.2, "RPBE": -4.9, "spread": 2.6}, "400 °C": {"r²SCAN": 1.9, "PBEsol": 2.0, "RPBE": 3.3, "spread": 1.4}}, "in_r²SCAN": {"start's_distance_from_the_void_Å": 1.4, "at_the_start": {"neighbours": {"Nb": {"count": 6, "shortest_Å": 2.62, "mean_Å": 2.72}, "Ni": {"count": 4, "shortest_Å": 2.43, "mean_Å": 2.56}}, "charge_e": -0.72, "volume_Å³": 16.1, "moment_μB": 0.0, "atoms_near": "Ni -1.72 -0.65 -1.58; Ni -1.98 -1.28 0.79; Ni 2.34 -0.31 -1.13; Nb 2.13 0.47 1.44; Nb -2.14 1.57 -0.06; Nb 0.20 -2.60 -0.60; Ni -0.01 2.32 1.40; Nb 1.12 2.28 -0.97; Nb -0.02 -1.52 2.35; Nb 0.41 -0.12 -2.80; Ni -1.41 0.54 2.47; Ni 2.28 -1.86 0.85; Ni -1.28 1.66 -2.59"}, "host_atoms_displaced_over_1_Å_at_the_start": {"Nb": 1, "Ni": 1}, "rise_in_the_cell's_pressure_on_insertion_GPa": 2.29, "estimated_change_at_a_relaxed_volume_eV": {"solution_energy": -0.11, "barrier": -0.06}, "at_the_top": {"neighbours": {"Nb": {"count": 5, "shortest_Å": 2.46, "mean_Å": 2.71}, "Ni": {"count": 4, "shortest_Å": 2.24, "mean_Å": 2.52}}, "charge_e": -0.56, "volume_Å³": 15.7, "moment_μB": 0.0, "atoms_near": "Ni 2.19 0.43 0.21; Ni -2.26 -0.06 -0.37; Nb -0.33 0.62 -2.36; Nb -0.59 -2.28 0.91; Nb 0.26 0.99 2.33; Ni 1.55 -1.19 1.85; Nb 0.52 2.75 0.16; Ni -1.39 -1.81 -1.71; Ni -2.27 -0.58 2.13; Ni 0.88 -2.73 -1.46; Ni -1.84 2.29 -1.33; Nb 2.26 -0.62 -2.22; Nb -2.54 1.93 1.22; Ni 2.34 1.88 -1.75; Ni 3.05 -1.82 0.00"}, "moving_most_across_the_top": "the guest", "at_the_end": {"neighbours": {"Nb": {"count": 4, "shortest_Å": 2.48, "mean_Å": 2.7}, "Ni": {"count": 6, "shortest_Å": 2.26, "mean_Å": 2.46}}, "charge_e": -0.34, "volume_Å³": 14.4, "moment_μB": 0.0}, "jump_Å": 3.45, "neighbours_left_behind": 7, "other_atoms_that_moved_over_1_Å": ["Nb 1.8", "Ni 1.6", "Ni 1.3"], "band": [[0.0, 0.0], [0.1, 0.26], [0.3, 0.59], [0.6, 0.78], [1.0, 0.92], [1.1, 1.13], [1.6, 1.5], [2.2, 1.07], [2.7, 0.63], [3.1, 0.53], [3.5, 0.5]], "other_bands'_tops_eV": ["1.83", "1.83 (unfinished)", "1.83 (unfinished)"], "moved_with_spin": false, "rise_in_the_cell's_pressure_from_start_to_top_GPa": 0.54}}, {"cell": 2, "took_the_site_of_a_host_atom": "Nb", "solution_energy_eV": {"r²SCAN": 0.22, "PBEsol": 0.09, "RPBE": 0.19}, "barrier_eV": {"r²SCAN": 1.3, "PBEsol": 1.36, "RPBE": 1.18}, "top_over_the_element_eV": {"PBEsol": 1.44, "RPBE": 1.37}, "end_over_start_eV": {"r²SCAN": -0.08, "PBEsol": -0.06, "RPBE": -0.12}, "log10_of_the_hop's_rate_per_s": {"100 °C": {"r²SCAN": -4.7, "PBEsol": -5.4, "RPBE": -3.0, "spread": 2.4}, "400 °C": {"r²SCAN": 3.4, "PBEsol": 3.0, "RPBE": 4.3, "spread": 1.3}}, "in_r²SCAN": {"start's_distance_from_the_void_Å": 1.8, "at_the_start": {"neighbours": {"Nb": {"count": 5, "shortest_Å": 2.68, "mean_Å": 2.86}, "Ni": {"count": 5, "shortest_Å": 2.26, "mean_Å": 2.49}}, "charge_e": -0.42, "volume_Å³": 15.8, "moment_μB": 0.0, "atoms_near": "Ni 0.63 -2.17 -0.17; Ni -0.75 -0.33 -2.20; Ni 0.45 1.72 -1.65; Ni -1.49 0.82 1.92; Nb 0.34 -1.07 2.43; Nb 0.38 2.48 1.01; Nb -2.14 1.51 -0.73; Ni 1.76 -0.55 -2.16; Nb 2.65 1.30 -0.44; Ni 2.33 0.78 2.03; Nb 2.92 -1.33 0.10; Nb -1.86 -2.40 -1.30; Nb -3.05 -0.82 1.00; Ni -1.29 -2.85 1.18"}, "host_atoms_displaced_over_1_Å_at_the_start": {"Nb": 1, "Ni": 1}, "rise_in_the_cell's_pressure_on_insertion_GPa": 2.33, "estimated_change_at_a_relaxed_volume_eV": {"solution_energy": -0.11, "barrier": -0.08}, "at_the_top": {"neighbours": {"Nb": {"count": 5, "shortest_Å": 2.56, "mean_Å": 2.73}, "Ni": {"count": 4, "shortest_Å": 2.19, "mean_Å": 2.35}}, "charge_e": -0.57, "volume_Å³": 15.5, "moment_μB": 0.0, "atoms_near": "Ni 2.18 0.14 -0.17; Ni 0.33 0.22 -2.34; Ni -0.68 1.41 1.81; Ni -0.32 -2.26 0.92; Nb -2.37 -0.30 0.92; Nb -1.29 2.09 -0.93; Nb 1.21 -0.51 2.29; Nb -1.07 -1.86 -1.57; Nb 1.32 2.79 0.75; Ni 1.52 2.21 -1.74; Ni -1.27 -0.92 3.11; Ni -2.27 0.45 -2.66"}, "moving_most_across_the_top": "Ni, 2.2 Å from the guest", "at_the_end": {"neighbours": {"Nb": {"count": 5, "shortest_Å": 2.62, "mean_Å": 2.68}, "Ni": {"count": 4, "shortest_Å": 2.32, "mean_Å": 2.47}}, "charge_e": -0.66, "volume_Å³": 15.9, "moment_μB": 0.0}, "jump_Å": 2.24, "neighbours_left_behind": 7, "other_atoms_that_moved_over_1_Å": ["Ni 2.3"], "band": [[0.0, 0.0], [0.4, 0.14], [0.5, 0.59], [0.6, 1.19], [0.8, 1.11], [1.1, 1.31], [1.2, 1.2], [1.3, 1.17], [1.5, 0.78], [1.9, 0.13], [2.2, -0.05]], "other_bands'_tops_eV": ["1.69", "1.69 (unfinished)", "1.97 (unfinished)", "1.98 (unfinished)", "2.23 (unfinished)"], "moved_with_spin": false, "rise_in_the_cell's_pressure_from_start_to_top_GPa": 0.7}}, {"cell": 3, "took_the_site_of_a_host_atom": "Ni", "solution_energy_eV": {"PBEsol": -1.1, "RPBE": -0.84}, "barrier_eV": {"PBEsol": 1.62, "RPBE": 1.43}, "top_over_the_element_eV": {"PBEsol": 0.51, "RPBE": 0.6}, "end_over_start_eV": {"PBEsol": 0.62, "RPBE": 0.48}, "log10_of_the_hop's_rate_per_s": {"100 °C": {"r²SCAN": -9.6, "PBEsol": -8.9, "RPBE": -6.4, "spread": 3.2}, "400 °C": {"r²SCAN": 0.7, "PBEsol": 1.0, "RPBE": 2.4, "spread": 1.7}}, "in_r²SCAN": {"start's_distance_from_the_void_Å": 2.5, "at_the_start": {"neighbours": {"Nb": {"count": 4, "shortest_Å": 2.64, "mean_Å": 2.82}, "Ni": {"count": 6, "shortest_Å": 2.24, "mean_Å": 2.37}}, "charge_e": -0.34, "volume_Å³": 14.4, "moment_μB": 0.0, "atoms_near": "Ni 1.52 1.06 1.26; Ni -2.24 0.47 -0.01; Ni -0.74 0.67 -2.12; Ni -1.28 -1.42 1.39; Ni 1.31 1.77 -1.11; Ni -0.96 1.10 2.08; Nb 2.11 -1.18 -1.06; Nb -1.52 -1.88 -1.28; Nb 1.24 -1.29 2.24; Nb -0.76 2.92 -0.01; Ni 0.49 -2.95 0.45"}, "host_atoms_displaced_over_1_Å_at_the_start": {"Ni": 1}, "rise_in_the_cell's_pressure_on_insertion_GPa": 2.11, "estimated_change_at_a_relaxed_volume_eV": {"solution_energy": -0.09, "barrier": -0.07}, "at_the_top": {"neighbours": {"Nb": {"count": 4, "shortest_Å": 2.72, "mean_Å": 2.88}, "Ni": {"count": 6, "shortest_Å": 2.36, "mean_Å": 2.5}}, "charge_e": -0.27, "volume_Å³": 15.9, "moment_μB": 0.0}, "moving_most_across_the_top": "Nb, 2.9 Å from the guest", "at_the_end": {"neighbours": {"Nb": {"count": 4, "shortest_Å": 2.77, "mean_Å": 2.86}, "Ni": {"count": 6, "shortest_Å": 2.26, "mean_Å": 2.4}}, "charge_e": -0.22, "volume_Å³": 14.8, "moment_μB": 0.0}, "jump_Å": 2.94, "neighbours_left_behind": 7, "other_atoms_that_moved_over_1_Å": ["Ni 2.9", "Nb 2.5", "Ni 2.3", "Ni 1.9"], "band": [[0.0, 0.0], [0.3, 0.32], [0.6, 0.82], [0.8, 1.39], [1.0, 1.72], [1.4, 1.45], [1.8, 1.25], [2.0, 1.19], [2.2, 1.22], [2.5, 1.07], [2.9, 0.77]], "other_bands'_tops_eV": ["1.98 (unfinished)", "2.08 (unfinished)", "2.08 (unfinished)", "2.44 (unfinished)", "2.46 (unfinished)"], "moved_with_spin": false, "rise_in_the_cell's_pressure_from_start_to_top_GPa": 0.68}}, {"cell": 3, "solution_energy_eV": {"PBEsol": -0.76, "RPBE": -0.55}, "barrier_eV": {"PBEsol": 1.0, "RPBE": 0.93}, "top_over_the_element_eV": {"r²SCAN": 0.31, "PBEsol": 0.23, "RPBE": 0.38}, "end_over_start_eV": {"PBEsol": 0.61, "RPBE": 0.58}, "log10_of_the_hop's_rate_per_s": {"100 °C": {"r²SCAN": -0.3, "PBEsol": -0.6, "RPBE": 0.3, "spread": 0.9}, "400 °C": {"r²SCAN": 5.9, "PBEsol": 5.7, "RPBE": 6.2, "spread": 0.5}}, "in_r²SCAN": {"start's_distance_from_the_void_Å": 0.4, "at_the_start": {"neighbours": {"Nb": {"count": 4, "shortest_Å": 2.56, "mean_Å": 2.69}, "Ni": {"count": 6, "shortest_Å": 2.23, "mean_Å": 2.41}}, "charge_e": -0.37, "volume_Å³": 13.9, "moment_μB": 0.0}, "host_atoms_displaced_over_1_Å_at_the_start": {}, "rise_in_the_cell's_pressure_on_insertion_GPa": 2.21, "estimated_change_at_a_relaxed_volume_eV": {"solution_energy": -0.1, "barrier": -0.04}, "at_the_top": {"neighbours": {"Nb": {"count": 3, "shortest_Å": 2.51, "mean_Å": 2.79}, "Ni": {"count": 6, "shortest_Å": 2.22, "mean_Å": 2.36}}, "charge_e": -0.2, "volume_Å³": 14.1, "moment_μB": 0.0, "atoms_near": "Ni 0.71 -0.79 1.95; Ni -0.42 1.61 -1.48; Ni -1.47 -1.42 0.90; Ni 0.02 -1.32 -1.80; Nb 1.69 1.75 0.62; Ni -1.58 1.84 0.73; Ni 0.86 -2.56 0.15; Nb -2.44 0.02 -1.34; Nb 1.76 0.82 -2.39; Nb -0.40 1.16 3.07; Ni 3.37 -0.14 -0.16"}, "moving_most_across_the_top": "the guest", "at_the_end": {"neighbours": {"Nb": {"count": 4, "shortest_Å": 2.59, "mean_Å": 2.73}, "Ni": {"count": 5, "shortest_Å": 2.18, "mean_Å": 2.27}}, "charge_e": -0.35, "volume_Å³": 13.9, "moment_μB": 0.0, "cell's_moment_μB": 1.7}, "jump_Å": 2.23, "neighbours_left_behind": 5, "other_atoms_that_moved_over_1_Å": [], "band": [[0.0, 0.0], [0.3, 0.21], [0.9, 0.76], [1.5, 0.92], [1.8, 0.83], [2.1, 0.59], [2.2, 0.53]], "other_bands'_tops_eV": ["0.92", "2.22", "1.19 (unfinished)", "1.33 (unfinished)"], "moved_with_spin": false, "rise_in_the_cell's_pressure_from_start_to_top_GPa": 0.41}}], "run_times": ["a search for paths on the learned potential PET-MAD-S 1.6 (101 atoms): 2,973 s on 16 vCPUs (AMD EPYC).", "r²SCAN relaxations and elastic bands in our DFT code, for a guest in a void, 12 runs (101 atoms): 31 to 81 s each on one H100.", "searches for saddles and their ends with a learned potential, and not DFT, 6 runs (101 atoms): 91 to 156 s each on one shared H100.", "searches for lower electronic states, and single points in r²SCAN, PBEsol and RPBE, in our DFT code, 6 runs (101 atoms): 111 to 150 s each on one H100.", "r²SCAN relaxation of an element's crystal in our DFT code (2 atoms): 7 s on 8 vCPUs (AMD EPYC).", "PBEsol relaxation of an element's crystal in our DFT code (2 atoms): 6 s on 8 vCPUs (AMD EPYC).", "RPBE relaxation of an element's crystal in our DFT code (2 atoms): 7 s on 8 vCPUs (AMD EPYC).", "searches for lower electronic states, and single points in r²SCAN, PBEsol and RPBE, in our DFT code, 3 runs (100 atoms): 40 to 52 s each on one H200."]}